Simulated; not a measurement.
{"formula": "La4TcCl5", "space_group": "C2/m", "property": "relaxed structure and formation energy", "method": {"name": "r²SCAN+rVV10", "program": "dft"}, "notes": ["The hull is built from a list of measured and predicted phases of these elements, in the same method. Most of those were relaxed by a learned potential and then loosely by DFT, which in a few left the potential's cell as it was.", "In our tests the cohesive energies of 22 transition metals missed by 0.4 eV per atom on average, and a compound carries its elements' errors in proportion.", "The density takes Tc's mass number as 98.", "The states at the Fermi level are averaged over about 0.1 eV.", "A label such as La1 counts that element's sites, in the structure's order.", "The formation energy is relative to double hcp La, hcp Tc and Cl₂ molecules.", "Our list of phases has no other structure of this formula, so none was compared.", "Technetium has no stable isotope, so this crystal is radioactive.", "Without a U, r²SCAN+rVV10 can turn an insulating oxide or halide with moments into a metal.", "r²SCAN+rVV10 can give a metal moments that are too large, or that the real one lacks, and can choose the wrong order."], "caution": "Some of these results are doubtful; see the notes after them.", "values": {"formation_energy_eV_per_atom": -1.921, "energy_above_hull_meV_per_atom": 34, "cohesive_energy_eV_per_atom": 4.93, "band_gap_eV": 0.0, "states_at_fermi_level_per_eV_per_atom": 0.32, "unenhanced_sommerfeld_coefficient_mJ_per_K2_per_mol_of_atoms": 0.76, "density_g_per_cm3": 4.61, "volume_Å3_per_atom": 29.92, "magnetic_order": "ferromagnetic", "kind_of_order_is_decided_in_this_method": false, "net_moment_μB_per_formula_unit": 0.27, "dimensions_of_bonding": 3, "is_polar": false, "nearest_neighbours_Å": {"La–Tc": 2.57, "La–Cl": 2.89}, "neighbours": {"La1": "1 Tc at 2.57 Å and 5 Cl (2 at 2.92, 2 at 2.97 and 1 at 3.19 Å)", "La2": "4 Cl (1 at 2.89, 1 at 3.03 and 2 at 3.12 Å) and 2 Tc at 3.03 Å [LaCl₄, with angles of 74, 85, 111 and 174°]", "Tc": "6 La (2 at 2.57 and 4 at 3.03 Å, the nearest two 180° apart) [octahedron, uneven bonds]", "Cl1": "4 La at 3.12 Å", "Cl2": "4 La (2 at 2.97, 1 at 3.03 and 1 at 3.19 Å)", "Cl3": "3 La (1 at 2.89 and 2 at 2.92 Å)"}, "shortest_distances_of_other_pairs_Å": {"La–La": 3.94}, "lowest_mixture_of_other_formulas": [{"formula": "LaCl", "space_group": "P6_3/mmc", "share_of_atoms": 0.45, "formation_energy_eV_per_atom": -1.954, "structure_is_by_analogy": true}, {"formula": "LaCl3", "space_group": "P6_3/m", "share_of_atoms": 0.3, "formation_energy_eV_per_atom": -2.871, "structure_is_from": "the Materials Project"}, {"formula": "La2Tc2Cl", "space_group": "P6_3/mmc", "share_of_atoms": 0.25, "formation_energy_eV_per_atom": -0.857, "structure_is_by_analogy": true}], "energy_above_that_mixture_meV_per_atom": 34}, "structure": {"cell": {"a": 17.89, "b": 4.207, "c": 8.725, "beta": 114.32}, "sites": [["La", "4i", 0.1542, 0, 0.0676], ["La", "4i", 0.4688, 0, 0.7309], ["Tc", "2a", 0, 0, 0], ["Cl", "2c", 0, 0, 0.5], ["Cl", "4i", 0.3477, 0, 0.1738], ["Cl", "4i", 0.2985, 0, 0.6783]], "relaxed_in": "r²SCAN+rVV10", "before_relaxation": {"source": "a calculated one from the Alexandria database", "space_group": "C2/m", "cell": {"a": 18.434, "b": 4.248, "c": 8.958, "beta": 107.8}, "sites": [["La", "4i", 0.1492, 0, 0.0961], ["La", "4i", 0.4985, 0, 0.7646], ["Tc", "2a", 0, 0, 0], ["Cl", "2c", 0, 0, 0.5], ["Cl", "4i", 0.3312, 0, 0.1255], ["Cl", "4i", 0.3321, 0, 0.6688]]}}, "notes_on_the_results": {"notes": ["DFT reaches this structure both by itself and after a learned potential has taken the relaxation's first steps. No distortion of lower symmetry was looked for, except any that an order of spins or orbitals brings, so the crystal may be unstable against one.", "The crystal's relaxation moved far from the starting structure.", "Through its 5 Cl, La1 shares edges with 4 La, and corners with 5 La (La–Cl–La 84 to 179°). Through its 4 Cl, La2 shares an edge with 1 La, and corners with 9 La (La–Cl–La 84 to 180°). That count leaves out Tc.", "The magnetic order is undecided, since the lowest states are too close to rank with confidence."], "on_the_method": {"known_error": "On compounds with a large volume per atom in our tests, it missed measured formation enthalpies by 0.06 eV per atom and volumes by 1.7% on average. Its competing phases and elements may have used any of our builds. Put on one zero, their energies agreed within 0.13 meV per atom in nine of ten, but about one magnetic run in fifty ended in another state."}}, "run_times": {"relaxation_and_ground_state": ["The learned potential PET-MAD, first guess at the structure, which DFT may not use (10 atoms): 18 s on 4 vCPUs (Intel Xeon).", "r²SCAN+rVV10 single point, 3 runs (10 atoms): from 16 s (64 k-points, light settings) to 40 s (36 k-points, spin-polarised) on 4 vCPUs (Intel Xeon), summing to 92 s.", "r²SCAN+rVV10 single point, 9 runs: from 10 s (10 atoms, 80 k-points, spin-polarised, light settings) to 73 s (10 atoms, 405 k-points, spin-polarised) on 16 vCPUs (Intel Xeon), summing to 3.8 min.", "r²SCAN+rVV10 relaxation, 4 runs (10 atoms, spin-polarised): from 16 s (60 k-points, 2 steps) to 75 s (135 k-points, 9 steps) on 16 vCPUs (Intel Xeon), summing to 2.3 min.", "r²SCAN+rVV10 single point with band energies (10 atoms, 405 k-points, bands at 214 k-points, spin-polarised): 90 s on 16 vCPUs (Intel Xeon).", "Together these used 2.2 vCPU-hours."]}}